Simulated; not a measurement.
{"formula": "RbTlZnI4", "space_group": "P2_1/m", "property": "relaxed structure and formation energy", "method": {"name": "r²SCAN+rVV10", "program": "our DFT code"}, "notes": ["A learned potential took the relaxation's first steps, and DFT finished it. No distortion of lower symmetry was looked for, except any that an order of spins or orbitals brings, so the crystal may be unstable against one.", "The values with spin–orbit coupling rest on a further run, with no atom moved. All the others leave it out. In our tests on six compounds, our DFT code and VASP differed by 0.01 eV per atom on average in the coupling's effect on the formation energy.", "The hull is built from a list of measured and predicted phases of these elements, in the same method. Most of those were relaxed by a learned potential and then loosely by DFT, which in a few left the potential's cell as it was.", "Without spin–orbit coupling, which lowers free atoms of Tl, Pb, Bi and Po, the cohesive energy is too high.", "A label such as I1 counts that element's sites, in the structure's order.", "The formation energy is relative to bcc Rb, hcp Tl, hcp Zn and solid I₂.", "Our list of phases has no other structure of this formula, so none was compared.", "Without spin–orbit coupling, the gap in r²SCAN+rVV10 of a halide of Tl or Pb is typically about 10% too narrow.", "With spin–orbit coupling a gap in r²SCAN+rVV10 is usually too narrow, so it needn't be nearer the real one than the gap without."], "values": {"formation_energy_eV_per_atom": -0.998, "energy_above_hull_meV_per_atom": 7, "cohesive_energy_eV_per_atom": 2.52, "band_gap_eV": 3.34, "gap_is_direct": false, "least_direct_gap_eV": 3.38, "density_g_per_cm3": 5.09, "volume_Å3_per_atom": 40.2, "magnetic_order": "none", "formation_energy_with_spin_orbit_eV_per_atom": -0.961, "band_gap_with_spin_orbit_eV": 2.89, "least_direct_gap_with_spin_orbit_eV": 2.93, "dimensions_of_bonding": 3, "is_polar": false, "nearest_neighbours_Å": {"Zn–I": 2.58, "Tl–I": 3.52, "Rb–I": 3.56}, "neighbours": {"Rb": "9 I at 3.56 to 4.18 Å and 1 Zn at 4.03 Å", "Tl": "8 I (6 at 3.52 to 3.67 and 2 at 4.12 Å)", "Zn": "4 I (1 at 2.58 and 3 at 2.62 Å) [ZnI₄ tetrahedron, angles 102 to 117°]", "I1": "1 Zn at 2.58 Å, 3 Tl (1 at 3.53 and 2 at 4.12 Å) and 1 Rb at 3.56 Å", "I2": "1 Zn at 2.62 Å, 1 Tl at 3.67 Å and 4 Rb (1 at 3.70, 1 at 4.12 and 2 at 4.18 Å)", "I3": "1 Zn at 2.62 Å, 2 Tl at 3.52 and 3.54 Å and 2 Rb at 3.67 and 3.75 Å"}, "lowest_mixture_of_other_formulas": [{"formula": "Rb2ZnI4", "space_group": "P2_1/m", "share_of_atoms": 0.5, "formation_energy_eV_per_atom": -1.3, "structure_is_from": "the Materials Project"}, {"formula": "Tl4ZnI6", "space_group": "Ama2", "share_of_atoms": 0.393, "formation_energy_eV_per_atom": -0.722, "structure_is_by_analogy": true}, {"formula": "ZnI2", "space_group": "I4_1/acd", "share_of_atoms": 0.107, "formation_energy_eV_per_atom": -0.673, "structure_is_from": "the Materials Project"}], "energy_above_that_mixture_meV_per_atom": 7}, "structure": {"cell": {"a": 7.582, "b": 7.952, "c": 9.891, "beta": 109.3}, "sites": [["Rb", "2e", 0.1985, 0.25, 0.0404], ["Tl", "2e", 0.2736, 0.25, 0.5795], ["Zn", "2e", 0.7895, 0.25, 0.2173], ["I", "2e", 0.574, 0.25, 0.3724], ["I", "2e", 0.6262, 0.25, 0.9386], ["I", "4f", -0.0194, 0.0055, 0.7134]], "relaxed_in": "r²SCAN+rVV10", "before_relaxation": {"source": "a calculated one from the Alexandria database", "space_group": "P2_1/m", "cell": {"a": 8.118, "b": 8.079, "c": 9.995, "beta": 107.75}, "sites": [["Rb", "2e", 0.2226, 0.25, 0.0518], ["Tl", "2e", 0.253, 0.25, 0.5598], ["Zn", "2e", 0.7761, 0.25, 0.2098], ["I", "2e", 0.5816, 0.25, 0.3765], ["I", "2e", 0.62, 0.25, 0.9381], ["I", "4f", 0.0016, 0.0025, 0.7239]]}}, "notes_on_the_results": {"notes": ["Through its 8 I, Tl shares edges with 4 Tl and 3 Zn, and corners with 2 Tl and 2 Zn. Through its 4 I, Zn shares edges with 3 Tl, and corners with 2 Tl. That count leaves out Rb.", "No moments survive from a start with parallel spins.", "The band gap is indirect, from the zone-boundary point k = (0, 0, 0.5) to a point near k = (0.17, 0, −0.03). The least direct gap lies at Γ. Here k is in the reciprocal axes of the conventional cell."], "on_the_method": {"known_error": "On compounds with a large volume per atom in our tests, it missed measured formation enthalpies by 0.06 eV per atom and volumes by 1.7% on average. Its competing phases and elements may have used any of our builds. Put on one zero, their energies agreed within 0.13 meV per atom in nine of ten, but about one magnetic run in fifty ended in another state."}}, "run_times": {"relaxation_and_ground_state": ["The learned potential PET-MAD, first guess at the structure, which DFT may not use (14 atoms): 11 s on 4 vCPUs (AMD EPYC).", "Our DFT code, r²SCAN+rVV10 single point (14 atoms, 3×3×3 k-mesh, spin-polarised): 22 s on 16 vCPUs (Intel Xeon).", "Our DFT code, r²SCAN+rVV10 single point (14 atoms, 18 k-points): 13 s on 4 vCPUs (Intel Xeon).", "Our DFT code, r²SCAN+rVV10 relaxation, 2 runs (14 atoms): 19 s (72 k-points, 2 steps) and 21 s (3×3×3 k-mesh, 8 steps) on 16 vCPUs (Intel Xeon).", "Our DFT code, r²SCAN+rVV10 single point with band energies, 4 runs (14 atoms, 3×3×3 k-mesh): from 4 s (bands at 10 k-points) to 18 s (bands at 57 k-points) on 16 vCPUs, summing to 45 s.", "Our DFT code, r²SCAN+rVV10+SOC single point with band energies, 2 runs (14 atoms, 18 k-points): 33 s (with a search for the band edges over many further k-points) and 37 s (bands at 14 k-points) on 16 vCPUs (Intel Xeon).", "Together these used 49 vCPU-minutes."]}}